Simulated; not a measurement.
{"formula": "Cr5Rh6Ir", "space_group": "Immm", "property": "Mössbauer parameters", "of": {"nucleus": "193Ir"}, "method": {"name": "r²SCAN", "program": "dft", "known_error": "These runs use the DFT code's usual PAW data, as the ground state did."}, "notes": ["The hyperfine field rests on the calculated magnetic order, leaves out its orbital and dipolar parts, which can be as large, and isn't given as a value. It has hardly been tested at this nucleus, and may be several times off.", "Spin–orbit coupling is left out, which can move the gradients at and beside Ir. In our tests it moved some heavy elements' by next to nothing, and Bi's in Bi₂Se₃ by over half.", "The gradients are those of the magnetic state, whose order, uneven filling of the orbitals or slight distortion can give a site a gradient or an asymmetry that the structure's symmetry forbids.", "Where the asymmetry is near 1, the signs and Vzz's axis say little.", "The remaining notes are on the crystal's structure and ground state.", "r²SCAN can give a metal moments that are too large, or that the real one lacks, and can choose the wrong order.", "r²SCAN's large moments on Cr made several metals' volumes over 5% too large in our tests."], "values": {"sites": {"Ir": {"isomer_shift_mm_per_s": 1.14, "quadrupole_splitting_mm_per_s": -0.94, "Vzz_1e21_V_per_m2": -5.47, "asymmetry": 0.86, "Vzz_axis": "along b", "contact_hyperfine_field_T": null}}}, "structure": {"cell": {"a": 3.817, "b": 7.471, "c": 11.447}, "sites": [["Cr", "2a", 0, 0, 0], ["Cr", "4i", 0, 0, 0.3386], ["Cr", "4j", 0.5, 0, 0.1657], ["Rh", "4h", 0, 0.2521, 0.5], ["Rh", "8l", 0, 0.2491, 0.1669], ["Ir", "2d", 0.5, 0, 0.5]], "relaxed_in": "r²SCAN", "starting_structure": "a calculated one from the Alexandria database"}, "ground_state": {"method": "r²SCAN", "program": "dft", "energy_above_hull_meV_per_atom": null, "magnetic_order": "antiferromagnetic"}, "notes_on_the_results": {"notes": ["The parameters are for atoms at rest. Velocities are for the γ ray of 73 keV. The splitting has the sign of eQVzz, for the ground level's tabulated quadrupole moment Q of +751 mb (Stone, IAEA, INDC(NDS)-0833, 2021).", "At Ir the calculation gives a contact hyperfine field of size 105.4 T.", "By Löwdin's projections in the DFT code, Ir's d orbitals hold 7.86 electrons, and dxy + dx²−y² − (dxz + dyz)/2 − dz² is +0.05, with z along the axis of Vzz. These counts move charge from anions to cations, so they compare only between sites with like neighbours, and to about 0.03 electron. A positive imbalance makes Vzz more positive, but uneven p orbitals, which aren't counted, often outweigh it.", "The isomer shift is against Ir metal, from the density at the nucleus by a straight line that is fitted to the measured shifts of 7 sites. So few sites make the known error itself unsure, and five of them are complex ions, which we calculated in salts of our own choice.", "The remaining notes are on the crystal's structure and ground state.", "We don't give the energy above the hull, which is in doubt."]}, "run_times": {"this_property": ["r²SCAN single point with electric field gradients (24 atoms, 576 k-points, spin-polarised): 2.8 min on 16 vCPUs (Intel Xeon).", "r²SCAN single point with electric field gradients on a coarser k-mesh as a check (24 atoms, 270 k-points, spin-polarised): 1.7 min on 16 vCPUs (Intel Xeon).", "r²SCAN single point (24 atoms, 270 k-points, spin-polarised): 66 s on 16 vCPUs (Intel Xeon).", "Together these used 89 vCPU-minutes."]}}